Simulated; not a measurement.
{"material": "amorphous Lu₂O₃ on 4H-SiC", "family": "amorphous insulators on GaN and silicon carbide", "design": {"channel": "4H-SiC", "host": "Lu", "guest": null, "share": 0.1, "nitrogen": 0}, "what": "one periodic stack of amorphous Lu₂O₃ and 4H-SiC(0001), with two interfaces", "formula": "Lu38C120H24O69Si120", "method": "Quenched from the melt with the learned potential PET-MAD, and partly relaxed in r²SCAN with the channel's inner planes held. The barriers use this stack's line-up, HSE06 edges for the channel, and dielectric-dependent PBE0 edges for the vibrating glass. The channel is two mirrored halves, whose backs are capped with hydrogen and face each other across a gap.", "check_against_measurements": {"summary": "Barriers for holes were compared with 18 photoemission values from three groups, mostly of simple oxides on GaN. A change of insulator within one group's values was 0.63 eV off, against 1.03 eV for predicting no change, but among the metal oxides alone it was hardly better than predicting no change. Barriers for electrons failed the same check (1.6 eV off, no better than no change), and oxynitrides, the interface's own dipole and the other properties are unchecked.", "properties": {"barrier for holes": {"bar": "missed, with an error in a change of 0.63 eV, where 0.5 was allowed and predicting no change gives 1.03", "least_change_taken_as_resolved": "0.65 eV"}}, "failed": {"barrier for electrons": "an error in a change of 1.63 eV, against a bar of 0.50 and 1.60 for predicting no change"}}, "known_limit": "Against 12 measured cases on GaN and SiC, ten of this method's conduction edges were within about 0.8 eV, as often high as low. MgO's was about 3 eV too low, and that of an oxide of Al and Ti 1.5 eV too high. So a change in the barrier for electrons between insulators was no better than predicting none.", "caveats": ["By our own rule, a cell is partly crystallised if its cations' strongest Bragg peak is over half a perfect crystal's. Glassy ones have 0.15 to 0.4 of it, and some lie between.", "The hybrid's gaps of these glasses can miss those of real films by about 2 eV either way. Silica's is 9.9 eV against a measured 8.9 (Afanas'ev and Stesmans, 2000), and MgO's barriers on GaN are 2.3 eV for holes and 0.1 for electrons, against a measured 1.2 and 2.8 (Supardan and colleagues, 2019)."], "caution": "Some of these results are doubtful; see the notes after them.", "quench_ps": 13.8, "partly_crystallised": false, "strongest_bragg_peak_of_the_cations": 0.446, "barriers_ev": {"electrons": 0.051, "holes": 2.306}, "r2scan_gap_at_one_k_point_ev": 2.832, "largest_force_left_ev_angstrom": 0.067, "structure_from_learned_potential": {"lattice_angstrom": [[9.228, 5.328, 0.0], [-9.228, 5.328, 0.0], [0.0, 0.0, 44.386]], "sites_fractional": [["Si", 0.9965, 0.5051, 0.6172], ["Si", 0.1664, 0.8359, 0.6174], ["Si", 0.003, 0.0075, 0.6176], ["Si", 0.168, 0.3402, 0.6177], ["Si", 0.3325, 0.6687, 0.6185], ["Si", 0.3306, 0.1712, 0.6178], ["Si", 0.5011, 0.5022, 0.6183], ["Si", 0.6686, 0.8399, 0.6174], ["Si", 0.4991, 0.0055, 0.6175], ["Si", 0.6642, 0.335, 0.6173], ["Si", 0.8351, 0.6755, 0.6177], ["Si", 0.8393, 0.176, 0.6176], ["C", 0.1668, 0.6695, 0.6036], ["C", 0.3327, 0.0042, 0.6038], ["C", 0.1669, 0.173, 0.6031], ["C", 0.3351, 0.5045, 0.6038], ["C", 0.499, 0.8372, 0.6041], ["C", 0.4986, 0.3351, 0.6033], ["C", 0.667, 0.6716, 0.6038], ["C", 0.8353, 0.0056, 0.6036], ["C", 0.6677, 0.1697, 0.6036], ["C", 0.8302, 0.5045, 0.6034], ["C", 0.0019, 0.8393, 0.6033], ["C", 0.0024, 0.3409, 0.6031], ["Si", 0.1668, 0.6669, 0.5609], ["Si", 0.3332, 0.0008, 0.5609], ["Si", 0.1667, 0.1678, 0.5607], ["Si", 0.3336, 0.5008, 0.561], ["Si", 0.4996, 0.8338, 0.561], ["Si", 0.4996, 0.3336, 0.5608], ["Si", 0.6666, 0.6674, 0.561], ["Si", 0.8337, 0.0008, 0.5609], ["Si", 0.6668, 0.167, 0.5608], ["Si", 0.8325, 0.5008, 0.5608], ["Si", 0.0002, 0.8343, 0.5608], ["Si", 0.0005, 0.3346, 0.5607], ["C", 0.1667, 0.5, 0.5466], ["C", 0.3333, 0.8333, 0.5466], ["C", 0.1667, 1.0, 0.5466], ["C", 0.3333, 0.3333, 0.5466], ["C", 0.5, 0.6667, 0.5466], ["C", 0.5, 0.1667, 0.5466], ["C", 0.6667, 0.5, 0.5466], ["C", 0.8333, 0.8333, 0.5466], ["C", 0.6667, 1.0, 0.5466], ["C", 0.8333, 0.3333, 0.5466], ["C", 0.0, 0.6667, 0.5466], ["C", 0.0, 0.1667, 0.5466], ["Si", 0.1667, 0.5, 0.504], ["Si", 0.3333, 0.8333, 0.504], ["Si", 0.1667, 1.0, 0.504], ["Si", 0.3333, 0.3333, 0.504], ["Si", 0.5, 0.6667, 0.504], ["Si", 0.5, 0.1667, 0.504], ["Si", 0.6667, 0.5, 0.504], ["Si", 0.8333, 0.8333, 0.504], ["Si", 0.6667, 1.0, 0.504], ["Si", 0.8333, 0.3333, 0.504], ["Si", 0.0, 0.6667, 0.504], ["Si", 0.0, 0.1667, 0.504], ["C", 0.1667, 0.6667, 0.4897], ["C", 0.3333, 0.0, 0.4897], ["C", 0.1667, 0.1667, 0.4897], ["C", 0.3333, 0.5, 0.4897], ["C", 0.5, 0.8333, 0.4897], ["C", 0.5, 0.3333, 0.4897], ["C", 0.6667, 0.6667, 0.4897], ["C", 0.8333, 0.0, 0.4897], ["C", 0.6667, 0.1667, 0.4897], ["C", 0.8333, 0.5, 0.4897], ["C", 0.0, 0.8333, 0.4897], ["C", 0.0, 0.3333, 0.4897], ["Si", 0.1667, 0.6667, 0.4472], ["Si", 0.3333, 0.0, 0.4472], ["Si", 0.1667, 0.1667, 0.4472], ["Si", 0.3333, 0.5, 0.4472], ["Si", 0.5, 0.8333, 0.4472], ["Si", 0.5, 0.3333, 0.4472], ["Si", 0.6667, 0.6667, 0.4472], ["Si", 0.8333, 0.0, 0.4472], ["Si", 0.6667, 0.1667, 0.4472], ["Si", 0.8333, 0.5, 0.4472], ["Si", 0.0, 0.8333, 0.4472], ["Si", 0.0, 0.3333, 0.4472], ["C", 1.0, 0.5, 0.4332], ["C", 0.1667, 0.8333, 0.4332], ["C", 0.0, 0.0, 0.4332], ["C", 0.1667, 0.3333, 0.4332], ["C", 0.3333, 0.6667, 0.4332], ["C", 0.3333, 0.1667, 0.4332], ["C", 0.5, 0.5, 0.4332], ["C", 0.6667, 0.8333, 0.4332], ["C", 0.5, 1.0, 0.4332], ["C", 0.6667, 0.3333, 0.4332], ["C", 0.8333, 0.6667, 0.4332], ["C", 0.8333, 0.1667, 0.4332], ["Si", 1.0, 0.5, 0.3905], ["Si", 0.1667, 0.8333, 0.3905], ["Si", 0.0, 0.0, 0.3905], ["Si", 0.1667, 0.3333, 0.3905], ["Si", 0.3333, 0.6667, 0.3905], ["Si", 0.3333, 0.1667, 0.3905], ["Si", 0.5, 0.5, 0.3905], ["Si", 0.6667, 0.8333, 0.3905], ["Si", 0.5, 1.0, 0.3905], ["Si", 0.6667, 0.3333, 0.3905], ["Si", 0.8333, 0.6667, 0.3905], ["Si", 0.8333, 0.1667, 0.3905], ["C", 0.1667, 0.6667, 0.3763], ["C", 0.3333, 0.0, 0.3763], ["C", 0.1667, 0.1667, 0.3763], ["C", 0.3333, 0.5, 0.3763], ["C", 0.5, 0.8333, 0.3763], ["C", 0.5, 0.3333, 0.3763], ["C", 0.6667, 0.6667, 0.3763], ["C", 0.8333, 0.0, 0.3763], ["C", 0.6667, 0.1667, 0.3763], ["C", 0.8333, 0.5, 0.3763], ["C", 0.0, 0.8333, 0.3763], ["C", 0.0, 0.3333, 0.3763], ["H", 0.1667, 0.6667, 0.3522], ["H", 0.3333, 0.0, 0.3522], ["H", 0.1667, 0.1667, 0.3522], ["H", 0.3333, 0.5, 0.3522], ["H", 0.5, 0.8333, 0.3522], ["H", 0.5, 0.3333, 0.3522], ["H", 0.6667, 0.6667, 0.3522], ["H", 0.8333, 0.0, 0.3522], ["H", 0.6667, 0.1667, 0.3522], ["H", 0.8333, 0.5, 0.3522], ["H", 0.0, 0.8333, 0.3522], ["H", 0.0, 0.3333, 0.3522], ["Si", 0.0, 0.5084, 0.0002], ["Si", 0.1699, 0.837, 0.0018], ["Si", 0.0015, 0.0003, 0.9991], ["Si", 0.1668, 0.3341, 0.0004], ["Si", 0.3318, 0.6657, 0.0003], ["Si", 0.3333, 0.1692, 1.0], ["Si", 0.5026, 0.5022, 0.9993], ["Si", 0.6663, 0.836, 0.997], ["Si", 0.4987, 0.0014, 1.0], ["Si", 0.6661, 0.3357, 0.9999], ["Si", 0.8339, 0.6708, 0.0012], ["Si", 0.8328, 0.1698, 0.9998], ["C", 0.1684, 0.6694, 0.0149], ["C", 0.3352, 0.0042, 0.0148], ["C", 0.166, 0.1674, 0.0141], ["C", 0.3346, 0.5006, 0.0137], ["C", 0.4998, 0.8343, 0.0132], ["C", 0.5001, 0.3355, 0.0141], ["C", 0.6662, 0.6707, 0.0136], ["C", 0.8336, 0.0016, 0.0126], ["C", 0.6659, 0.1682, 0.0137], ["C", 0.8315, 0.5021, 0.0145], ["C", 0.0015, 0.8358, 0.0147], ["C", 0.0002, 0.3377, 0.0136], ["Si", 0.167, 0.6669, 0.0571], ["Si", 0.3339, 0.001, 0.057], ["Si", 0.1664, 0.1665, 0.0566], ["Si", 0.3338, 0.5001, 0.0566], ["Si", 0.5003, 0.8335, 0.0563], ["Si", 0.5, 0.3338, 0.0566], ["Si", 0.6663, 0.6676, 0.0564], ["Si", 0.8332, 0.9999, 0.056], ["Si", 0.6664, 0.1669, 0.0566], ["Si", 0.8328, 0.5001, 0.0569], ["Si", 0.0002, 0.834, 0.057], ["Si", 0.9999, 0.334, 0.0565], ["C", 0.1667, 0.5, 0.0708], ["C", 0.3333, 0.8333, 0.0708], ["C", 0.1667, 1.0, 0.0708], ["C", 0.3333, 0.3333, 0.0708], ["C", 0.5, 0.6667, 0.0708], ["C", 0.5, 0.1667, 0.0708], ["C", 0.6667, 0.5, 0.0708], ["C", 0.8333, 0.8333, 0.0708], ["C", 0.6667, 1.0, 0.0708], ["C", 0.8333, 0.3333, 0.0708], ["C", 0.0, 0.6667, 0.0708], ["C", 0.0, 0.1667, 0.0708], ["Si", 0.1667, 0.5, 0.1135], ["Si", 0.3333, 0.8333, 0.1135], ["Si", 0.1667, 1.0, 0.1135], ["Si", 0.3333, 0.3333, 0.1135], ["Si", 0.5, 0.6667, 0.1135], ["Si", 0.5, 0.1667, 0.1135], ["Si", 0.6667, 0.5, 0.1135], ["Si", 0.8333, 0.8333, 0.1135], ["Si", 0.6667, 1.0, 0.1135], ["Si", 0.8333, 0.3333, 0.1135], ["Si", 0.0, 0.6667, 0.1135], ["Si", 0.0, 0.1667, 0.1135], ["C", 0.1667, 0.6667, 0.1277], ["C", 0.3333, 0.0, 0.1277], ["C", 0.1667, 0.1667, 0.1277], ["C", 0.3333, 0.5, 0.1277], ["C", 0.5, 0.8333, 0.1277], ["C", 0.5, 0.3333, 0.1277], ["C", 0.6667, 0.6667, 0.1277], ["C", 0.8333, 0.0, 0.1277], ["C", 0.6667, 0.1667, 0.1277], ["C", 0.8333, 0.5, 0.1277], ["C", 0.0, 0.8333, 0.1277], ["C", 0.0, 0.3333, 0.1277], ["Si", 0.1667, 0.6667, 0.1702], ["Si", 0.3333, 0.0, 0.1702], ["Si", 0.1667, 0.1667, 0.1702], ["Si", 0.3333, 0.5, 0.1702], ["Si", 0.5, 0.8333, 0.1702], ["Si", 0.5, 0.3333, 0.1702], ["Si", 0.6667, 0.6667, 0.1702], ["Si", 0.8333, 0.0, 0.1702], ["Si", 0.6667, 0.1667, 0.1702], ["Si", 0.8333, 0.5, 0.1702], ["Si", 0.0, 0.8333, 0.1702], ["Si", 0.0, 0.3333, 0.1702], ["C", 1.0, 0.5, 0.1842], ["C", 0.1667, 0.8333, 0.1842], ["C", 0.0, 0.0, 0.1842], ["C", 0.1667, 0.3333, 0.1842], ["C", 0.3333, 0.6667, 0.1842], ["C", 0.3333, 0.1667, 0.1842], ["C", 0.5, 0.5, 0.1842], ["C", 0.6667, 0.8333, 0.1842], ["C", 0.5, 1.0, 0.1842], ["C", 0.6667, 0.3333, 0.1842], ["C", 0.8333, 0.6667, 0.1842], ["C", 0.8333, 0.1667, 0.1842], ["Si", 1.0, 0.5, 0.2269], ["Si", 0.1667, 0.8333, 0.2269], ["Si", 0.0, 0.0, 0.2269], ["Si", 0.1667, 0.3333, 0.2269], ["Si", 0.3333, 0.6667, 0.2269], ["Si", 0.3333, 0.1667, 0.2269], ["Si", 0.5, 0.5, 0.2269], ["Si", 0.6667, 0.8333, 0.2269], ["Si", 0.5, 1.0, 0.2269], ["Si", 0.6667, 0.3333, 0.2269], ["Si", 0.8333, 0.6667, 0.2269], ["Si", 0.8333, 0.1667, 0.2269], ["C", 0.1667, 0.6667, 0.2411], ["C", 0.3333, 0.0, 0.2411], ["C", 0.1667, 0.1667, 0.2411], ["C", 0.3333, 0.5, 0.2411], ["C", 0.5, 0.8333, 0.2411], ["C", 0.5, 0.3333, 0.2411], ["C", 0.6667, 0.6667, 0.2411], ["C", 0.8333, 0.0, 0.2411], ["C", 0.6667, 0.1667, 0.2411], ["C", 0.8333, 0.5, 0.2411], ["C", 0.0, 0.8333, 0.2411], ["C", 0.0, 0.3333, 0.2411], ["H", 0.1667, 0.6667, 0.2652], ["H", 0.3333, 0.0, 0.2652], ["H", 0.1667, 0.1667, 0.2652], ["H", 0.3333, 0.5, 0.2652], ["H", 0.5, 0.8333, 0.2652], ["H", 0.5, 0.3333, 0.2652], ["H", 0.6667, 0.6667, 0.2652], ["H", 0.8333, 0.0, 0.2652], ["H", 0.6667, 0.1667, 0.2652], ["H", 0.8333, 0.5, 0.2652], ["H", 0.0, 0.8333, 0.2652], ["H", 0.0, 0.3333, 0.2652], ["O", 0.2386, 0.9525, 0.7109], ["O", 0.3238, 0.1548, 0.9016], ["O", 0.5897, 0.589, 0.8985], ["Lu", 0.5212, 0.6702, 0.6823], ["O", 0.9111, 0.4291, 0.7157], ["O", 0.0801, 0.3091, 0.7937], ["O", 0.1992, 0.6452, 0.7136], ["O", 0.1799, 0.8399, 0.9651], ["O", 0.6573, 0.3287, 0.6543], ["O", 0.6132, 0.0815, 0.904], ["Lu", 0.8532, 0.6099, 0.8073], ["Lu", 0.8978, 0.3218, 0.8087], ["O", 0.1025, 0.3035, 0.7165], ["O", 0.3322, 0.6672, 0.656], ["Lu", 0.2476, 0.5259, 0.8099], ["O", 0.0125, 0.9372, 0.8985], ["Lu", 0.2971, 0.0703, 0.7532], ["Lu", 0.4862, 0.2111, 0.6876], ["O", 0.3235, 0.1739, 0.6548], ["O", 0.7067, 0.8664, 0.7715], ["O", 0.6335, 0.3977, 0.7136], ["O", 0.2663, 0.034, 0.8058], ["Lu", 0.5038, 0.4422, 0.7465], ["O", 0.7074, 0.168, 0.8345], ["Lu", 0.5931, 0.9616, 0.7509], ["Lu", 0.8037, 0.7724, 0.877], ["O", 0.2653, 0.3862, 0.9058], ["O", 0.9784, 0.1736, 0.9115], ["O", 0.1727, 0.6452, 0.7851], ["Lu", 0.2036, 0.982, 0.8704], ["O", 0.3265, 0.6583, 0.9628], ["O", 0.3951, 0.9763, 0.8498], ["Lu", 0.0307, 0.9452, 0.809], ["O", 0.4367, 0.7482, 0.8248], ["O", 0.3332, 0.1699, 0.963], ["Lu", 0.7253, 0.3117, 0.7444], ["O", 0.3418, 0.244, 0.7191], ["O", 0.4152, 0.7468, 0.9019], ["Lu", 0.0911, 0.4544, 0.6876], ["O", 0.69, 0.5899, 0.7768], ["Lu", 0.758, 0.0117, 0.9262], ["O", 0.4717, 0.2912, 0.8369], ["Lu", 0.1642, 0.1916, 0.6864], ["O", 0.6627, 0.8403, 0.9601], ["Lu", 0.4229, 0.5832, 0.9278], ["Lu", 0.3301, 0.822, 0.9352], ["Lu", 0.5968, 0.6981, 0.8023], ["O", 0.6047, 0.1238, 0.7151], ["O", 0.8267, 0.4734, 0.8448], ["Lu", 0.8098, 0.5088, 0.6828], ["O", 0.1758, 0.8022, 0.902], ["O", 0.8743, 0.6387, 0.9026], ["Lu", 0.4992, 0.1705, 0.9327], ["O", 0.8376, 0.6772, 0.9645], ["O", 0.9187, 0.6887, 0.715], ["Lu", 0.7356, 0.2862, 0.8756], ["O", 0.0153, 0.0176, 0.6545], ["O", 0.1672, 0.8323, 0.6543], ["O", 0.8716, 0.4592, 0.7783], ["O", 0.129, 0.105, 0.7731], ["Lu", 0.44, 0.3726, 0.8775], ["Lu", 0.6816, 0.0346, 0.68], ["Lu", 0.6951, 0.5199, 0.933], ["O", 0.5061, 0.2566, 0.7708], ["Lu", 0.0425, 0.6256, 0.7462], ["O", 0.302, 0.4105, 0.8455], ["O", 0.4309, 0.9662, 0.776], ["O", 0.6079, 0.3445, 0.9015], ["O", 0.8469, 0.6909, 0.6547], ["Lu", 0.0141, 0.807, 0.9341], ["O", 0.9537, 0.9853, 0.718], ["Lu", 0.2847, 0.2635, 0.8102], ["O", 0.605, 0.641, 0.7218], ["Lu", 0.9939, 0.1706, 0.7521], ["O", 0.4977, 0.0115, 0.6556], ["O", 0.1688, 0.346, 0.6549], ["Lu", 0.0226, 0.8628, 0.6847], ["O", 0.5059, 0.5033, 0.6547], ["Lu", 0.1623, 0.1656, 0.9315], ["O", 0.4902, 0.0002, 0.9627], ["O", 0.6675, 0.8487, 0.6548], ["Lu", 0.2782, 0.8341, 0.8107], ["Lu", 0.3204, 0.8305, 0.6875], ["O", 0.6587, 0.336, 0.9627], ["O", 0.0696, 0.7852, 0.8384], ["Lu", 0.0989, 0.3013, 0.8699], ["Lu", 0.5121, 0.1479, 0.8134], ["O", 0.7954, 0.7668, 0.8287], ["O", 0.1653, 0.3306, 0.9634], ["O", 0.0099, 0.9935, 0.9621], ["O", 0.5132, 0.5061, 0.9621], ["O", 0.4016, 0.486, 0.7859], ["O", 0.9476, 0.3984, 0.8958], ["O", 0.8499, 0.1865, 0.6542], ["O", 0.5225, 0.8512, 0.7075], ["O", 0.9831, 0.5078, 0.6539], ["Lu", 0.0216, 0.6031, 0.8723], ["Lu", 0.001, 0.3566, 0.9393], ["O", 0.7221, 0.9082, 0.8834], ["O", 0.0727, 0.4597, 0.8428], ["O", 0.1134, 0.1155, 0.8443], ["O", 0.8308, 0.1776, 0.9627], ["Lu", 0.5286, 0.8937, 0.8668], ["Lu", 0.8112, 0.7738, 0.7432], ["O", 0.7888, 0.1658, 0.7656], ["O", 0.0001, 0.5227, 0.9638], ["O", 0.9915, 0.7828, 0.7749]]}, "structure_after_r2scan": {"lattice_angstrom": [[9.228, 5.328, 0.0], [-9.228, 5.328, 0.0], [0.0, 0.0, 44.386]], "sites_fractional": [["Si", 0.9964, 0.5009, 0.6171], ["Si", 0.1665, 0.8321, 0.6173], ["Si", 0.0026, 0.003, 0.6176], ["Si", 0.1681, 0.3363, 0.6174], ["Si", 0.3319, 0.6642, 0.6181], ["Si", 0.3313, 0.1673, 0.6173], ["Si", 0.5003, 0.4974, 0.6176], ["Si", 0.6681, 0.8347, 0.617], ["Si", 0.4995, 0.0015, 0.6177], ["Si", 0.6633, 0.3308, 0.6168], ["Si", 0.8344, 0.6704, 0.6176], ["Si", 0.8382, 0.1718, 0.6177], ["C", 0.1664, 0.6659, 0.6036], ["C", 0.3331, 0.0005, 0.6038], ["C", 0.1667, 0.169, 0.6032], ["C", 0.3347, 0.5008, 0.6034], ["C", 0.499, 0.8337, 0.6042], ["C", 0.4984, 0.3316, 0.6029], ["C", 0.6669, 0.6676, 0.6036], ["C", 0.8349, 0.002, 0.6038], ["C", 0.6675, 0.1662, 0.6035], ["C", 0.8302, 0.5007, 0.6034], ["C", 0.0014, 0.8354, 0.6034], ["C", 0.0019, 0.3369, 0.6032], ["Si", 0.1667, 0.6662, 0.5609], ["Si", 0.3335, 0.0001, 0.5609], ["Si", 0.1667, 0.1671, 0.5607], ["Si", 0.3334, 0.5001, 0.5609], ["Si", 0.4995, 0.8332, 0.5611], ["Si", 0.4995, 0.3329, 0.5606], ["Si", 0.6667, 0.6667, 0.5609], ["Si", 0.8337, 0.0003, 0.561], ["Si", 0.6667, 0.1662, 0.5609], ["Si", 0.8325, 0.5001, 0.5608], ["Si", 0.0002, 0.8337, 0.5608], ["Si", 0.0004, 0.3339, 0.5608], ["C", 0.1667, 0.5, 0.5466], ["C", 0.3333, 0.8333, 0.5466], ["C", 0.1667, 1.0, 0.5466], ["C", 0.3333, 0.3333, 0.5466], ["C", 0.5, 0.6667, 0.5466], ["C", 0.5, 0.1667, 0.5466], ["C", 0.6667, 0.5, 0.5466], ["C", 0.8333, 0.8333, 0.5466], ["C", 0.6667, 1.0, 0.5466], ["C", 0.8333, 0.3333, 0.5466], ["C", 0.0, 0.6667, 0.5466], ["C", 0.0, 0.1667, 0.5466], ["Si", 0.1667, 0.5, 0.504], ["Si", 0.3333, 0.8333, 0.504], ["Si", 0.1667, 1.0, 0.504], ["Si", 0.3333, 0.3333, 0.504], ["Si", 0.5, 0.6667, 0.504], ["Si", 0.5, 0.1667, 0.504], ["Si", 0.6667, 0.5, 0.504], ["Si", 0.8333, 0.8333, 0.504], ["Si", 0.6667, 1.0, 0.504], ["Si", 0.8333, 0.3333, 0.504], ["Si", 0.0, 0.6667, 0.504], ["Si", 0.0, 0.1667, 0.504], ["C", 0.1667, 0.6667, 0.4897], ["C", 0.3333, 0.0, 0.4897], ["C", 0.1667, 0.1667, 0.4897], ["C", 0.3333, 0.5, 0.4897], ["C", 0.5, 0.8333, 0.4897], ["C", 0.5, 0.3333, 0.4897], ["C", 0.6667, 0.6667, 0.4897], ["C", 0.8333, 0.0, 0.4897], ["C", 0.6667, 0.1667, 0.4897], ["C", 0.8333, 0.5, 0.4897], ["C", 0.0, 0.8333, 0.4897], ["C", 0.0, 0.3333, 0.4897], ["Si", 0.1667, 0.6667, 0.4472], ["Si", 0.3333, 0.0, 0.4472], ["Si", 0.1667, 0.1667, 0.4472], ["Si", 0.3333, 0.5, 0.4472], ["Si", 0.5, 0.8333, 0.4472], ["Si", 0.5, 0.3333, 0.4472], ["Si", 0.6667, 0.6667, 0.4472], ["Si", 0.8333, 0.0, 0.4472], ["Si", 0.6667, 0.1667, 0.4472], ["Si", 0.8333, 0.5, 0.4472], ["Si", 0.0, 0.8333, 0.4472], ["Si", 0.0, 0.3333, 0.4472], ["C", 1.0, 0.5, 0.4332], ["C", 0.1667, 0.8333, 0.4332], ["C", 0.0, 0.0, 0.4332], ["C", 0.1667, 0.3333, 0.4332], ["C", 0.3333, 0.6667, 0.4332], ["C", 0.3333, 0.1667, 0.4332], ["C", 0.5, 0.5, 0.4332], ["C", 0.6667, 0.8333, 0.4332], ["C", 0.5, 1.0, 0.4332], ["C", 0.6667, 0.3333, 0.4332], ["C", 0.8333, 0.6667, 0.4332], ["C", 0.8333, 0.1667, 0.4332], ["Si", 1.0, 0.5, 0.3905], ["Si", 0.1667, 0.8333, 0.3905], ["Si", 0.0, 0.0, 0.3905], ["Si", 0.1667, 0.3333, 0.3905], ["Si", 0.3333, 0.6667, 0.3905], ["Si", 0.3333, 0.1667, 0.3905], ["Si", 0.5, 0.5, 0.3905], ["Si", 0.6667, 0.8333, 0.3905], ["Si", 0.5, 1.0, 0.3905], ["Si", 0.6667, 0.3333, 0.3905], ["Si", 0.8333, 0.6667, 0.3905], ["Si", 0.8333, 0.1667, 0.3905], ["C", 0.1667, 0.6667, 0.3763], ["C", 0.3333, 0.0, 0.3763], ["C", 0.1667, 0.1667, 0.3763], ["C", 0.3333, 0.5, 0.3763], ["C", 0.5, 0.8333, 0.3763], ["C", 0.5, 0.3333, 0.3763], ["C", 0.6667, 0.6667, 0.3763], ["C", 0.8333, 0.0, 0.3763], ["C", 0.6667, 0.1667, 0.3763], ["C", 0.8333, 0.5, 0.3763], ["C", 0.0, 0.8333, 0.3763], ["C", 0.0, 0.3333, 0.3763], ["H", 0.1667, 0.6667, 0.3522], ["H", 0.3333, 0.0, 0.3522], ["H", 0.1667, 0.1667, 0.3522], ["H", 0.3333, 0.5, 0.3522], ["H", 0.5, 0.8333, 0.3522], ["H", 0.5, 0.3333, 0.3522], ["H", 0.6667, 0.6667, 0.3522], ["H", 0.8333, 0.0, 0.3522], ["H", 0.6667, 0.1667, 0.3522], ["H", 0.8333, 0.5, 0.3522], ["H", 0.0, 0.8333, 0.3522], ["H", 0.0, 0.3333, 0.3522], ["Si", 0.9993, 0.504, 0.9998], ["Si", 0.1698, 0.833, 0.0015], ["Si", 0.9997, 0.995, 0.9991], ["Si", 0.1666, 0.3302, 1.0], ["Si", 0.3312, 0.6615, 0.0004], ["Si", 0.3323, 0.1652, 0.0001], ["Si", 0.5022, 0.4983, 0.9996], ["Si", 0.665, 0.8313, 0.9975], ["Si", 0.4977, 0.9968, 0.0004], ["Si", 0.665, 0.3312, 0.0002], ["Si", 0.8328, 0.666, 0.0012], ["Si", 0.8309, 0.1647, 1.0], ["C", 0.1676, 0.6655, 0.0147], ["C", 0.3342, 0.0005, 0.0147], ["C", 0.1649, 0.1636, 0.0138], ["C", 0.3339, 0.4968, 0.0137], ["C", 0.4988, 0.8303, 0.0134], ["C", 0.4992, 0.3317, 0.0141], ["C", 0.666, 0.6669, 0.0137], ["C", 0.8328, 0.9977, 0.0128], ["C", 0.665, 0.1643, 0.0139], ["C", 0.8311, 0.4981, 0.0144], ["C", 0.001, 0.8315, 0.0145], ["C", 0.9995, 0.3336, 0.0132], ["Si", 0.1668, 0.6663, 0.0569], ["Si", 0.3336, 0.0003, 0.0569], ["Si", 0.1661, 0.1659, 0.0565], ["Si", 0.3336, 0.4993, 0.0565], ["Si", 0.4999, 0.8327, 0.0563], ["Si", 0.4998, 0.3331, 0.0566], ["Si", 0.6662, 0.6669, 0.0564], ["Si", 0.8331, 0.9992, 0.056], ["Si", 0.6662, 0.1662, 0.0566], ["Si", 0.8327, 0.4994, 0.0568], ["Si", 0.0002, 0.8332, 0.0568], ["Si", 0.9999, 0.3334, 0.0563], ["C", 0.1667, 0.5, 0.0708], ["C", 0.3333, 0.8333, 0.0708], ["C", 0.1667, 1.0, 0.0708], ["C", 0.3333, 0.3333, 0.0708], ["C", 0.5, 0.6667, 0.0708], ["C", 0.5, 0.1667, 0.0708], ["C", 0.6667, 0.5, 0.0708], ["C", 0.8333, 0.8333, 0.0708], ["C", 0.6667, 1.0, 0.0708], ["C", 0.8333, 0.3333, 0.0708], ["C", 0.0, 0.6667, 0.0708], ["C", 0.0, 0.1667, 0.0708], ["Si", 0.1667, 0.5, 0.1135], ["Si", 0.3333, 0.8333, 0.1135], ["Si", 0.1667, 1.0, 0.1135], ["Si", 0.3333, 0.3333, 0.1135], ["Si", 0.5, 0.6667, 0.1135], ["Si", 0.5, 0.1667, 0.1135], ["Si", 0.6667, 0.5, 0.1135], ["Si", 0.8333, 0.8333, 0.1135], ["Si", 0.6667, 1.0, 0.1135], ["Si", 0.8333, 0.3333, 0.1135], ["Si", 0.0, 0.6667, 0.1135], ["Si", 0.0, 0.1667, 0.1135], ["C", 0.1667, 0.6667, 0.1277], ["C", 0.3333, 0.0, 0.1277], ["C", 0.1667, 0.1667, 0.1277], ["C", 0.3333, 0.5, 0.1277], ["C", 0.5, 0.8333, 0.1277], ["C", 0.5, 0.3333, 0.1277], ["C", 0.6667, 0.6667, 0.1277], ["C", 0.8333, 0.0, 0.1277], ["C", 0.6667, 0.1667, 0.1277], ["C", 0.8333, 0.5, 0.1277], ["C", 0.0, 0.8333, 0.1277], ["C", 0.0, 0.3333, 0.1277], ["Si", 0.1667, 0.6667, 0.1702], ["Si", 0.3333, 0.0, 0.1702], ["Si", 0.1667, 0.1667, 0.1702], ["Si", 0.3333, 0.5, 0.1702], ["Si", 0.5, 0.8333, 0.1702], ["Si", 0.5, 0.3333, 0.1702], ["Si", 0.6667, 0.6667, 0.1702], ["Si", 0.8333, 0.0, 0.1702], ["Si", 0.6667, 0.1667, 0.1702], ["Si", 0.8333, 0.5, 0.1702], ["Si", 0.0, 0.8333, 0.1702], ["Si", 0.0, 0.3333, 0.1702], ["C", 1.0, 0.5, 0.1842], ["C", 0.1667, 0.8333, 0.1842], ["C", 0.0, 0.0, 0.1842], ["C", 0.1667, 0.3333, 0.1842], ["C", 0.3333, 0.6667, 0.1842], ["C", 0.3333, 0.1667, 0.1842], ["C", 0.5, 0.5, 0.1842], ["C", 0.6667, 0.8333, 0.1842], ["C", 0.5, 1.0, 0.1842], ["C", 0.6667, 0.3333, 0.1842], ["C", 0.8333, 0.6667, 0.1842], ["C", 0.8333, 0.1667, 0.1842], ["Si", 1.0, 0.5, 0.2269], ["Si", 0.1667, 0.8333, 0.2269], ["Si", 0.0, 0.0, 0.2269], ["Si", 0.1667, 0.3333, 0.2269], ["Si", 0.3333, 0.6667, 0.2269], ["Si", 0.3333, 0.1667, 0.2269], ["Si", 0.5, 0.5, 0.2269], ["Si", 0.6667, 0.8333, 0.2269], ["Si", 0.5, 1.0, 0.2269], ["Si", 0.6667, 0.3333, 0.2269], ["Si", 0.8333, 0.6667, 0.2269], ["Si", 0.8333, 0.1667, 0.2269], ["C", 0.1667, 0.6667, 0.2411], ["C", 0.3333, 0.0, 0.2411], ["C", 0.1667, 0.1667, 0.2411], ["C", 0.3333, 0.5, 0.2411], ["C", 0.5, 0.8333, 0.2411], ["C", 0.5, 0.3333, 0.2411], ["C", 0.6667, 0.6667, 0.2411], ["C", 0.8333, 0.0, 0.2411], ["C", 0.6667, 0.1667, 0.2411], ["C", 0.8333, 0.5, 0.2411], ["C", 0.0, 0.8333, 0.2411], ["C", 0.0, 0.3333, 0.2411], ["H", 0.1667, 0.6667, 0.2652], ["H", 0.3333, 0.0, 0.2652], ["H", 0.1667, 0.1667, 0.2652], ["H", 0.3333, 0.5, 0.2652], ["H", 0.5, 0.8333, 0.2652], ["H", 0.5, 0.3333, 0.2652], ["H", 0.6667, 0.6667, 0.2652], ["H", 0.8333, 0.0, 0.2652], ["H", 0.6667, 0.1667, 0.2652], ["H", 0.8333, 0.5, 0.2652], ["H", 0.0, 0.8333, 0.2652], ["H", 0.0, 0.3333, 0.2652], ["O", 0.2306, 0.9356, 0.7108], ["O", 0.3199, 0.1372, 0.9017], ["O", 0.5819, 0.5744, 0.8987], ["Lu", 0.5176, 0.6583, 0.6815], ["O", 0.9067, 0.4124, 0.7156], ["O", 0.0706, 0.2873, 0.7937], ["O", 0.1943, 0.6324, 0.7132], ["O", 0.182, 0.8345, 0.9646], ["O", 0.6539, 0.3223, 0.6538], ["O", 0.5971, 0.0579, 0.9044], ["Lu", 0.8476, 0.5915, 0.8075], ["Lu", 0.8897, 0.3028, 0.8093], ["O", 0.1016, 0.2898, 0.7162], ["O", 0.331, 0.6596, 0.6557], ["Lu", 0.2386, 0.5026, 0.8099], ["O", 0.0106, 0.9248, 0.8988], ["Lu", 0.2919, 0.0516, 0.7526], ["Lu", 0.4869, 0.1954, 0.6868], ["O", 0.3256, 0.1678, 0.6544], ["O", 0.6946, 0.8425, 0.7718], ["O", 0.631, 0.3813, 0.7135], ["O", 0.259, 0.0129, 0.8059], ["Lu", 0.497, 0.423, 0.7461], ["O", 0.7007, 0.1442, 0.8344], ["Lu", 0.5865, 0.9429, 0.751], ["Lu", 0.8002, 0.7605, 0.8773], ["O", 0.2596, 0.3651, 0.9048], ["O", 0.9724, 0.1599, 0.9114], ["O", 0.1652, 0.6231, 0.7849], ["Lu", 0.1999, 0.9636, 0.8706], ["O", 0.3262, 0.6514, 0.9629], ["O", 0.3882, 0.9531, 0.8494], ["Lu", 0.0239, 0.9269, 0.8085], ["O", 0.4275, 0.7243, 0.8249], ["O", 0.3308, 0.1637, 0.963], ["Lu", 0.7206, 0.2941, 0.7445], ["O", 0.3395, 0.2269, 0.7186], ["O", 0.4041, 0.7235, 0.9017], ["Lu", 0.0876, 0.4418, 0.6875], ["O", 0.6823, 0.5689, 0.7767], ["Lu", 0.7516, 0.9999, 0.9268], ["O", 0.467, 0.2664, 0.8377], ["Lu", 0.1676, 0.1841, 0.6851], ["O", 0.6612, 0.8339, 0.9605], ["Lu", 0.4093, 0.5608, 0.9282], ["Lu", 0.3332, 0.8144, 0.9351], ["Lu", 0.5886, 0.6756, 0.8025], ["O", 0.6014, 0.1067, 0.7153], ["O", 0.8211, 0.4496, 0.8439], ["Lu", 0.8075, 0.496, 0.6825], ["O", 0.1705, 0.7835, 0.9018], ["O", 0.8687, 0.6258, 0.9025], ["Lu", 0.496, 0.1611, 0.934], ["O", 0.8348, 0.668, 0.9643], ["O", 0.9145, 0.6744, 0.715], ["Lu", 0.7238, 0.2644, 0.8755], ["O", 0.0145, 0.0094, 0.6547], ["O", 0.167, 0.827, 0.6542], ["O", 0.8667, 0.4409, 0.7783], ["O", 0.1241, 0.0869, 0.7723], ["Lu", 0.4363, 0.3554, 0.8777], ["Lu", 0.685, 0.0208, 0.6805], ["Lu", 0.6903, 0.509, 0.9334], ["O", 0.5008, 0.2371, 0.7708], ["Lu", 0.0368, 0.6083, 0.746], ["O", 0.2977, 0.3888, 0.845], ["O", 0.4218, 0.9443, 0.7757], ["O", 0.6047, 0.331, 0.9018], ["O", 0.844, 0.6804, 0.6548], ["Lu", 0.0117, 0.7934, 0.9345], ["O", 0.9348, 0.9659, 0.7181], ["Lu", 0.2838, 0.2435, 0.8099], ["O", 0.5974, 0.6207, 0.721], ["Lu", 0.9887, 0.1542, 0.7514], ["O", 0.5001, 0.0045, 0.6559], ["O", 0.1688, 0.3391, 0.6547], ["Lu", 0.0167, 0.8495, 0.6844], ["O", 0.5031, 0.4945, 0.6541], ["Lu", 0.1574, 0.1506, 0.9315], ["O", 0.4904, 0.9932, 0.963], ["O", 0.6662, 0.838, 0.6546], ["Lu", 0.27, 0.8115, 0.8106], ["Lu", 0.3173, 0.8181, 0.6872], ["O", 0.657, 0.3282, 0.9629], ["O", 0.0607, 0.7644, 0.8381], ["Lu", 0.0932, 0.2759, 0.8693], ["Lu", 0.5068, 0.1245, 0.8133], ["O", 0.7855, 0.7459, 0.8291], ["O", 0.1658, 0.3254, 0.9626], ["O", 0.006, 0.9837, 0.9621], ["O", 0.5118, 0.4995, 0.9623], ["O", 0.393, 0.4634, 0.7854], ["O", 0.9299, 0.3796, 0.8966], ["O", 0.8463, 0.1796, 0.6544], ["O", 0.5172, 0.8353, 0.7076], ["O", 0.9828, 0.5002, 0.6539], ["Lu", 0.0122, 0.5833, 0.8729], ["Lu", 0.9956, 0.3446, 0.9394], ["O", 0.7168, 0.8938, 0.8839], ["O", 0.0663, 0.4369, 0.8437], ["O", 0.1072, 0.0948, 0.844], ["O", 0.8271, 0.1687, 0.9627], ["Lu", 0.5191, 0.8694, 0.8672], ["Lu", 0.8018, 0.7534, 0.7431], ["O", 0.782, 0.1459, 0.7658], ["O", 0.9995, 0.515, 0.9633], ["O", 0.9843, 0.7634, 0.7747]]}, "definitions": "The barrier for holes is the channel's valence edge less the insulator's, and that for electrons is the insulator's conduction edge less the channel's. By our own rule, the glass's valence edge passes over one filled level for every 20 anions, which in oxides usually puts it 0.2 to 0.7 eV under the highest, and with nitrogen can put it further. Its conduction edge passes over up to as many empty levels that are spread over fewer than ten atoms.", "notes_on_the_results": {"caveats": ["Half or more of this design's stacks partly crystallised, so its mean barriers aren't those of a wholly amorphous insulator."]}, "run_times": ["r²SCAN and HSE06 on the channel's crystal (8 atoms): 8 s on 16 vCPUs (Intel Xeon).", "melt, quench and vibrations of the glass with PET-MAD, 6 runs (100 atoms): 776 to 1,995 s each on 4 vCPUs (AMD EPYC, Intel Xeon).", "r²SCAN relaxation of the glass in the DFT code, 6 runs (100 atoms): 135 to 831 s each on 16 vCPUs (AMD EPYC).", "levels of the glass in the DFT code, once with HSE06 and twice with dielectric-dependent PBE0, 6 runs (100 atoms): 531 to 915 s each on 16 vCPUs (AMD EPYC, Intel Xeon).", "melt and quench of the insulator on the channel with PET-MAD, 10 runs (275 atoms): 764 to 1,769 s each on 16 vCPUs (AMD EPYC, Intel Xeon).", "r²SCAN relaxation of the stack in the DFT code, 10 runs (371 atoms): 278 to 1,493 s each on 16 vCPUs (AMD EPYC, Intel Xeon)."]}